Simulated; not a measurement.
{"material": "amorphous Zn₇₈Ga₁₅In₇ oxide", "family": "amorphous oxide semiconductors", "design": {"base": "Zn", "second": "Ga", "second_percent": 15, "third": "In", "third_percent": 7, "fourth": null, "fourth_percent": 0}, "nominal_atomic_percent": {"Ga": 7.11, "In": 3.32, "O": 52.61, "Zn": 36.97}, "method": "One cell of this glass, which learned potentials quenched from the melt and DFT then relaxed. One cell's values scatter about the glass's. Springs kept the hot anions from pairing. So fast a quench leaves more disorder than a real glass has, and the composition may really crystallise or unmix. VASP then calculated the cells in r²SCAN+rVV10 at one k-point, without spin. A cell counts as relaxed if no force is over 0.15 eV/Å. A learned potential proposes how the ions follow a strain or a field, and directions in which it slides are pinned. That can leave one cell's modulus a fifth too high. The moduli are Voigt's averages, an upper bound. Neighbours are counted within 1.32 times the cation's usual distance to its three nearest anions, and their means are over the cations. The mean bond length averages each kind of bond's median. The formation energy is from the elements' crystals and molecules, whose runs had their own cutoff and k-meshes, with no correction. The electrons' responses are plain r²SCAN's. The spectrum is of independent electrons on a finer mesh, with the empty bands raised by HSE06's shift. Tauc's line is fitted where α is 30,000 to 200,000 per cm, and no gap is given where it ends well below the cells' lowest transitions. The index is at 633 nm, from ε∞ in a finite field, with that spectrum's dispersion.", "check_against_measurements": {"summary": "Against measurements on dense films and bulk glasses of oxides and oxynitrides, this method's mean error, and its root-mean-square error in a change, were: density 1% low and 5% (45 cases); Young's modulus 18% low and 21% (29 cases); index 1% high and 3% (34 cases); dielectric constant κ 3% low and 37% (76 cases); Tauc gap 13% low and 23% (31 cases, and 1 with no value). Over amorphous materials of all sorts, they were 1% high and 2% for 50 bond lengths, and 1% high and 13% for 53 coordination numbers. No formation energy or thermal conductivity was compared.", "properties": {"density": {"bar": "met", "least_change_taken_as_resolved": "12%"}, "Young's modulus": {"bar": "missed, with an error in a change of 21% (23% among films), against a bar of 11% and 64% for predicting no change", "least_change_taken_as_resolved": "26%"}, "refractive index": {"bar": "missed, with an error in a change of 4.1% among films, against a bar of 3.5% and 19% for predicting no change", "least_change_taken_as_resolved": "7%"}, "dielectric constant κ": {"bar": "missed, with an error in a change of 37% (45% among films), against a bar of 15% and 90% for predicting no change", "least_change_taken_as_resolved": "57%"}, "mean bond length": {"bar": "missed, with an error in a change of 2.7% among films, against a bar of 2% and 22% for predicting no change", "least_change_taken_as_resolved": "4%"}, "mean coordination number": {"bar": "missed, with an error in a change of 13% (15% among films), against a bar of 10% and 69% for predicting no change", "least_change_taken_as_resolved": "17%"}}}, "atoms_in_the_cell": {"Ga": 6, "In": 4, "O": 51, "Zn": 36}, "density_g_per_cm3": 5.571, "youngs_modulus_gpa": 85.987, "mean_coordination": 4.283, "mean_bond_length_angstrom": 1.987, "formation_energy_ev_per_atom": -1.621, "bulk_modulus_gpa": 79.477, "shear_modulus_gpa": 32.579, "failures": [], "structure_from_the_learned_potential": {"cubic_cell_side_angstrom": 10.664, "positions_angstrom": {"Ga": [[0.6, 3.936, 9.555], [0.237, 4.465, 6.004], [9.442, 1.485, 3.435], [5.438, 2.81, 6.652], [8.242, 9.635, 8.684], [0.994, 0.932, 8.608]], "In": [[6.289, 4.685, 10.131], [2.506, 8.64, 1.376], [8.058, 7.355, 1.994], [3.706, 2.887, 9.406]], "O": [[7.962, 0.366, 9.846], [4.711, 1.045, 10.032], [6.67, 9.058, 1.797], [0.054, 4.266, 7.823], [4.749, 3.616, 0.488], [10.134, 4.775, 0.047], [7.624, 5.341, 8.647], [9.317, 8.318, 4.724], [0.924, 3.026, 5.123], [7.569, 3.885, 2.895], [8.201, 2.367, 8.068], [7.651, 3.161, 0.296], [2.484, 1.89, 8.047], [1.525, 7.249, 0.166], [2.677, 2.454, 2.447], [3.877, 6.678, 5.217], [2.505, 0.034, 1.168], [4.415, 4.827, 3.151], [6.246, 4.326, 5.889], [9.42, 8.805, 1.292], [10.374, 2.67, 2.33], [4.069, 7.79, 2.542], [4.916, 6.109, 8.851], [6.543, 6.213, 0.966], [8.592, 1.949, 4.954], [6.897, 6.774, 3.744], [5.327, 1.365, 2.711], [9.721, 8.416, 8.431], [1.32, 8.34, 3.163], [2.347, 4.421, 9.895], [5.882, 1.095, 6.92], [4.039, 8.415, 10.416], [2.024, 7.188, 8.109], [1.363, 8.798, 5.974], [1.071, 5.854, 5.163], [0.208, 2.075, 9.855], [0.183, 0.621, 6.995], [0.224, 0.27, 3.471], [8.373, 10.103, 6.907], [8.043, 0.779, 2.41], [3.9, 3.018, 5.607], [4.322, 9.411, 7.736], [5.865, 9.516, 4.773], [7.221, 7.24, 6.651], [9.067, 4.871, 5.769], [1.684, 9.957, 9.141], [5.481, 3.342, 8.441], [3.119, 0.442, 5.068], [9.656, 6.078, 2.537], [1.793, 5.202, 2.358], [7.082, 8.388, 9.332]], "Zn": [[1.188, 3.631, 3.324], [5.376, 7.846, 1.006], [8.061, 10.139, 0.895], [1.182, 1.224, 1.925], [3.653, 10.177, 9.598], [8.251, 6.526, 5.131], [10.124, 9.23, 2.998], [6.184, 5.224, 2.678], [8.283, 7.075, 8.416], [6.4, 10.449, 3.163], [0.065, 6.933, 3.964], [7.443, 8.958, 5.704], [2.126, 1.888, 6.124], [9.1, 4.093, 1.584], [8.915, 2.151, 9.901], [3.332, 4.196, 1.609], [4.72, 10.447, 6.125], [2.465, 9.09, 7.499], [6.097, 5.731, 7.311], [2.982, 6.362, 3.37], [7.818, 3.695, 4.787], [6.413, 1.423, 8.827], [10.24, 9.307, 6.506], [4.082, 1.223, 1.241], [4.425, 4.82, 5.07], [3.879, 1.92, 3.937], [0.443, 6.026, 1.163], [9.038, 1.318, 6.686], [5.271, 8.052, 8.765], [2.226, 6.93, 6.231], [8.738, 4.15, 7.7], [5.217, 7.766, 4.179], [3.011, 6.296, 9.49], [6.803, 2.368, 1.874], [1.789, 9.869, 4.41], [0.7, 8.128, 9.343]]}}, "structure_relaxed_by_dft": {"cubic_cell_side_angstrom": 10.645, "positions_angstrom": {"Ga": [[0.606, 3.937, 9.551], [0.248, 4.441, 5.984], [9.43, 1.489, 3.432], [5.436, 2.799, 6.649], [8.236, 9.63, 8.656], [0.999, 0.93, 8.617]], "In": [[6.286, 4.686, 10.108], [2.504, 8.621, 1.367], [8.037, 7.342, 2.009], [3.716, 2.879, 9.407]], "O": [[7.972, 0.377, 9.83], [4.718, 1.045, 10.037], [6.657, 9.036, 1.799], [0.074, 4.255, 7.808], [4.754, 3.632, 0.495], [10.092, 4.785, 0.032], [7.619, 5.332, 8.63], [9.306, 8.292, 4.693], [0.908, 2.991, 5.095], [7.542, 3.877, 2.886], [8.212, 2.364, 8.062], [7.625, 3.156, 0.291], [2.497, 1.883, 8.053], [1.527, 7.225, 0.167], [2.668, 2.448, 2.427], [3.879, 6.672, 5.231], [2.487, 0.027, 1.156], [4.377, 4.805, 3.162], [6.23, 4.324, 5.875], [9.4, 8.764, 1.262], [10.35, 2.674, 2.305], [4.056, 7.763, 2.535], [4.912, 6.092, 8.835], [6.542, 6.199, 0.962], [8.566, 1.954, 4.949], [6.877, 6.752, 3.74], [5.315, 1.364, 2.723], [9.708, 8.404, 8.412], [1.318, 8.322, 3.141], [2.357, 4.412, 9.902], [5.9, 1.081, 6.917], [4.026, 8.39, 10.391], [2.02, 7.181, 8.098], [1.357, 8.778, 5.946], [1.099, 5.822, 5.13], [0.226, 2.068, 9.882], [0.221, 0.641, 6.972], [0.231, 0.271, 3.456], [8.385, 10.094, 6.873], [8.03, 0.768, 2.405], [3.878, 3.005, 5.622], [4.304, 9.401, 7.722], [5.843, 9.499, 4.768], [7.221, 7.241, 6.652], [9.063, 4.87, 5.755], [1.678, 9.929, 9.139], [5.486, 3.333, 8.44], [3.113, 0.435, 5.053], [9.624, 6.052, 2.541], [1.78, 5.201, 2.346], [7.063, 8.391, 9.317]], "Zn": [[1.184, 3.631, 3.308], [5.366, 7.825, 0.994], [8.033, 10.116, 0.884], [1.164, 1.241, 1.881], [3.658, 10.166, 9.584], [8.233, 6.516, 5.124], [10.113, 9.218, 2.959], [6.142, 5.204, 2.671], [8.28, 7.06, 8.427], [6.392, 10.429, 3.166], [0.075, 6.912, 3.953], [7.411, 8.952, 5.702], [2.08, 1.838, 6.121], [9.068, 4.1, 1.581], [8.915, 2.162, 9.903], [3.312, 4.2, 1.588], [4.708, 10.443, 6.116], [2.442, 9.092, 7.479], [6.09, 5.735, 7.285], [2.962, 6.35, 3.38], [7.796, 3.702, 4.772], [6.427, 1.429, 8.835], [10.22, 9.282, 6.466], [4.064, 1.205, 1.261], [4.389, 4.806, 5.08], [3.862, 1.945, 3.936], [0.424, 6.027, 1.162], [9.043, 1.328, 6.67], [5.261, 8.039, 8.735], [2.217, 6.911, 6.231], [8.727, 4.148, 7.675], [5.203, 7.748, 4.173], [3.012, 6.298, 9.488], [6.776, 2.36, 1.864], [1.788, 9.854, 4.383], [0.696, 8.107, 9.332]]}}, "run_times": ["melt and quench on the learned potential PET-MAD-S 1.6 (with VASP's single points, to correct its pressure), 6 runs (95 to 99 atoms): 2,057 to 3,210 s each on 16 vCPUs (AMD EPYC, Intel Xeon).", "r²SCAN+rVV10 relaxation in VASP, 6 runs (95 to 99 atoms): 682 to 2,020 s each on 16 vCPUs (AMD EPYC).", "r²SCAN response to a field in VASP, 4 runs (97 to 99 atoms): 2,415 to 4,962 s each on 16 vCPUs (AMD EPYC, Intel Xeon).", "r²SCAN+rVV10 force constants in VASP, 4 runs (97 to 99 atoms): 1,526 to 2,773 s each on 16 vCPUs (AMD EPYC).", "r²SCAN+rVV10 elastic constants in VASP, 6 runs (95 to 99 atoms): 3,024 to 4,297 s each on 16 vCPUs (AMD EPYC).", "HSE06 levels in VASP, 4 runs (97 to 99 atoms): 231 to 379 s each on 16 vCPUs (AMD EPYC).", "r²SCAN optical spectrum in VASP, 4 runs (97 to 99 atoms): 2,008 to 2,177 s each on 16 vCPUs (AMD EPYC).", "r²SCAN response to a field in VASP (again, by damped steps, as the Born charges had missed their sum rule) (97 atoms): 3,856 s on 16 vCPUs (Intel Xeon)."]}